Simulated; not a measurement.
{"formula": "SrMnIrGe2", "space_group": "I-4m2", "property": "relaxed structure and formation energy", "method": {"name": "r²SCAN", "program": "dft", "known_error": "On magnetic metals in our tests, it missed measured formation enthalpies by 0.08 eV per atom and volumes by 2% on average. Its competing phases and elements may have used one too. Put on one zero, their energies agreed within 0.13 meV per atom in nine of ten, but about one magnetic run in fifty ended in another state."}, "notes": ["A learned potential took the relaxation's first steps, and DFT finished it. No distortion of lower symmetry was looked for, except any that an order of spins or orbitals brings, so the crystal may be unstable against one.", "The values with spin–orbit coupling rest on a further run, with no atom moved and the spins started along c. All the others leave it out.", "The hull is built from a list of measured and predicted phases of these elements, in the same method. Most of those were relaxed by a learned potential and then loosely by DFT, which in a few left the potential's cell as it was.", "In our tests the cohesive energies of 22 transition metals missed by 0.4 eV per atom on average, and a compound carries its elements' errors in proportion.", "The states at the Fermi level are averaged over about 0.1 eV.", "Our list of phases has no other structure of this formula, so none was compared.", "r²SCAN can give a metal moments that are too large, or that the real one lacks, and can choose the wrong order."], "caution": "Some of these results are doubtful; see the notes after them.", "structure": {"cell": {"a": 4.138, "c": 11.2}, "sites": [["Sr", "2a", 0, 0, 0], ["Mn", "2c", 0, 0.5, 0.25], ["Ir", "2d", 0, 0.5, 0.75], ["Ge", "4e", 0, 0, 0.3742]], "relaxed_in": "r²SCAN", "before_relaxation": {"source": "a calculated one from the Alexandria database", "space_group": "I-4m2", "cell": {"a": 4.149, "c": 11.146}, "sites": [["Sr", "2a", 0, 0, 0], ["Mn", "2c", 0, 0.5, 0.25], ["Ir", "2d", 0, 0.5, 0.75], ["Ge", "4e", 0, 0, 0.3733]]}}, "values": {"formation_energy_eV_per_atom": -0.596, "energy_above_hull_meV_per_atom": 26, "cohesive_energy_eV_per_atom": 4.58, "band_gap_eV": 0.0, "states_at_fermi_level_per_eV_per_atom": 0.36, "unenhanced_sommerfeld_coefficient_mJ_per_K2_per_mol_of_atoms": 0.84, "density_g_per_cm3": 8.31, "volume_Å3_per_atom": 19.18, "magnetic_order": "antiferromagnetic", "kind_of_order_is_decided_in_this_method": true, "net_moment_μB_per_formula_unit": 0.0, "formation_energy_with_spin_orbit_eV_per_atom": -0.591, "band_gap_with_spin_orbit_eV": 0.0, "states_at_fermi_level_with_spin_orbit_per_eV_per_atom": 0.37, "dimensions_of_bonding": 3, "is_polar": false, "nearest_neighbours_Å": {"Ir–Ge": 2.49, "Mn–Ge": 2.49, "Sr–Ge": 3.25}, "neighbours": {"Sr": "8 Ge at 3.25 Å, 4 Mn at 3.48 Å and 4 Ir at 3.48 Å", "Mn": "4 Ge at 2.49 Å, 4 Ir at 2.93 Å and 4 Sr at 3.48 Å", "Ir": "4 Ge at 2.49 Å, 4 Mn at 2.93 Å and 4 Sr at 3.48 Å", "Ge": "2 Mn at 2.49 Å, 2 Ir at 2.49 Å, 1 Ge at 2.82 Å and 4 Sr at 3.25 Å"}, "lowest_mixture_of_other_formulas": [{"formula": "SrIr2Ge2", "space_group": "I4/mmm", "share_of_atoms": 0.5, "formation_energy_eV_per_atom": -0.721, "structure_is_from": "the Materials Project"}, {"formula": "SrMn2Ge2", "space_group": "I4/mmm", "share_of_atoms": 0.5, "formation_energy_eV_per_atom": -0.521, "structure_is_from": "the Materials Project"}], "energy_above_that_mixture_meV_per_atom": 26}, "notes_on_the_results": {"notes": ["The formation energy is relative to fcc Sr (ferromagnetic in r²SCAN, unlike the real metal; the moments lower that metal by about 8 meV per Sr atom), antiferromagnetic δ-Mn (lower in r²SCAN than its usual form), fcc Ir and diamond Ge.", "In its magnetic order, a distortion shifts atoms by up to 0.03 Å, which is averaged out in the structure that is given."]}, "run_times": {"relaxation_and_ground_state": ["The learned potential PET-OMat, first guess at the structure, which DFT may not use (5 atoms): 9 s on 4 vCPUs (AMD EPYC).", "r²SCAN single point, 7 runs (spin-polarised): from 9 s (5 atoms, 100 k-points) to 45 s (5 atoms, 12×12×12 k-mesh) on 4 vCPUs (AMD EPYC), summing to 3.0 min.", "r²SCAN single point, 8 runs (spin-polarised): from 17 s (10 atoms, 288 k-points, light settings) to 87 s (20 atoms, 432 k-points) on 16 vCPUs, summing to 5.2 min.", "r²SCAN relaxation (5 atoms, 400 k-points, spin-polarised, 5 steps): 27 s on 4 vCPUs (AMD EPYC).", "r²SCAN relaxation, 4 runs (spin-polarised): from 22 s (5 atoms, 864 k-points, 4 steps) to 46 s (20 atoms, 108 k-points, 5 steps) on 16 vCPUs, summing to 2.0 min.", "r²SCAN single point with band energies (20 atoms, 432 k-points, bands at 183 k-points, spin-polarised): 2.9 min on 16 vCPUs (AMD EPYC).", "r²SCAN single point with density of states (20 atoms, 54 k-points, 432-point k-mesh for the density of states, spin-polarised): 85 s on 16 vCPUs (AMD EPYC).", "r²SCAN+SOC single point with density of states (20 atoms, 54 k-points, 432-point k-mesh for the density of states): 18 min on 16 vCPUs (AMD EPYC).", "Together these used 8.1 vCPU-hours."]}}